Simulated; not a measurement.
{"formula": "DyPd2Ga", "space_group": "Pnma", "property": "plasma frequency and Fermi velocity", "method": {"name": "r²SCAN", "program": "Our DFT code and BoltzTraP2 26.3.1", "known_error": "In our tests on 28 metals, its plasma frequencies missed the measured ones by 13% in the median and were mostly too high, most of all in the magnets Fe and FeSn, at 1.7 and 2.6 times the measured."}, "notes": ["BoltzTraP2 interpolated the bands from 2172 irreducible k-points. The sums over the Fermi surface are at 300 K, without spin–orbit coupling. The plasma frequency is Drude's, unscreened. All electrons are taken to have one mean free path λ, which isn't calculated. Correlations that make electrons heavier are left out.", "The remaining notes are on the crystal's structure and ground state.", "Dy is calculated as trivalent, with its 4f electrons held in the core, so their moment and levels are left out. Its PAW file is pslibrary's, regenerated with an added f projector that was set by agreement with VASP."], "structure": {"cell": {"a": 7.309, "b": 7.099, "c": 5.57}, "sites": [["Dy", "4c", 0.0294, 0.25, 0.1452], ["Pd", "8d", 0.1828, 0.0516, 0.5886], ["Ga", "4c", 0.3834, 0.25, 0.857]], "relaxed_in": "r²SCAN", "starting_structure": "a calculated one from the Materials Project"}, "values": {"plasma_frequency_eV": 3.55, "rms_fermi_velocity_1e5_m_per_s": 4.03, "resistivity_times_mean_free_path_1e-16_ohm_m2": 17.1, "lowest_plasma_frequency_eV": 2.94, "highest_plasma_frequency_eV": 4.34, "resistivity_times_mean_free_path_along_best_axis_1e-16_ohm_m2": 11.9, "resistivity_times_mean_free_path_along_worst_axis_1e-16_ohm_m2": 22.1}, "ground_state": {"method": "r²SCAN", "program": "our DFT code", "energy_above_hull_meV_per_atom": 0, "magnetic_order_without_4f_moments": "none"}, "notes_on_the_results": {"notes": ["The plasma frequency is 4.34 eV along b, 3.20 along a and 2.94 along c, with a root mean square of 3.55. On their own k-mesh, these sums have 0.53 states per eV and atom at the Fermi level.", "The resistivity times λ is 11.9 × 10⁻¹⁶ Ω m² along b, 21.6 along a and 22.1 along c, with a harmonic mean of 17.1."]}, "run_times": {"this_property": ["Our DFT code, r²SCAN single point with band energies, 12 runs (16 atoms, 160 k-points): from 15 s (bands at 54 k-points) to 53 s (bands at 724 k-points) on 16 vCPUs (AMD EPYC), summing to 6.9 min.", "BoltzTraP2, band interpolation and Boltzmann transport, 5 runs (16 atoms, 8 bands): from 4 s (54 irreducible k-points) to 27 s (2,172 irreducible k-points) on 4 vCPUs (Intel Xeon), summing to 46 s.", "Together these used 1.9 vCPU-hours."]}}